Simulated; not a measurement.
{"formula": "CdZn2S3", "space_group": "Cc", "property": "point defect", "of": {"defect": "In on Cd's site"}, "method": {"name": "r²SCAN supercell at one k-point, searched from several starting structures in PBEsol, corrected for its size, and set against HSE06's band edges", "program": "VASP 6.6.1, with our DFT code for the band edges and the permittivity, and pydefect 0.10.1 for the correction", "known_error": "Twenty donors' levels were 0.15 eV from measured ones on average, but the seven deeper than 0.1 eV were 0.4 off and the worst 1.4; formation energies were 0.5 eV off for Schottky and Frenkel pairs, nearly all in halides, and a like calculation of neutral oxygen vacancies was 0.8 eV off."}, "notes": ["Charges from +1 to −1 were calculated, in a supercell of 48 atoms whose images lie 10.3 Å apart. There, at one mean-value k-point, away from Γ, VASP relaxed eleven defect structures with PBEsol, and then, with r²SCAN, the best at each charge that the defect held. A relaxation stops, often at its first step in the second functional, once it is predicted to gain under 4 meV more in the first or 8 meV in the second, and that gain is counted. One that runs out of steps may have up to 50 meV left. The size correction (after Kumagai and Oba) uses a static permittivity of 8.8 to 8.9 by axis.", "The remaining notes are on the crystal's structure and ground state.", "The gap in r²SCAN is typically 20 to 30% too narrow, by our tests."], "caution": "Some of these results are doubtful; see the notes after them.", "structure": {"cell": {"a": 6.787, "b": 11.804, "c": 6.76, "beta": 109.08}, "sites": [["Cd", "4a", 0, 0.0869, 0], ["Zn", "4a", 0.0004, 0.417, 0.0028], ["Zn", "4a", 0.0017, 0.2547, 0.5038], ["S", "4a", 0.1053, 0.4185, 0.3696], ["S", "4a", 0.1357, 0.2625, 0.8717], ["S", "4a", 0.1386, 0.0947, 0.3946]], "relaxed_in": "r²SCAN", "starting_structure": "a calculated one from the Alexandria database"}, "values": {"host_band_gap_eV": 2.82, "stable_charges": [1, 0], "further_charges_may_be_stable": true, "transition_levels": [{"charges": "+1/0", "above_valence_band_eV": null, "below_conduction_band_eV": null}], "formation_energy_with_fermi_level_at_valence_band_top_eV": {"+1": -1.65, "0": null, "-1": 4.04}, "formation_energy_with_fermi_level_in_mid_gap_eV": -0.24, "growth_for_these_energies": {"favours_the_defect": "most", "chemical_potentials_from_elements_at_0_K_eV": {"In": 0.0, "Cd": -0.21}, "in_equilibrium_with": ["the phases into which the crystal would decompose, in its place", "solid CdS from the Materials Project", "solid InS from the Materials Project"]}, "unpaired_electrons": {"+1": 0, "0": 1}}, "ground_state": {"method": "r²SCAN", "program": "our DFT code", "energy_above_hull_meV_per_atom": 10, "magnetic_order": "none"}, "notes_on_the_results": {"notes": ["Aligned by the mean electrostatic potential, HSE06's valence-band top lies 0.44 eV below r²SCAN's, and its conduction-band bottom 0.20 eV above r²SCAN's, whose gap is 2.19 eV with the supercell's settings. Unless it is said below, a deep level stays put while those edges move, so its depth changes by that edge's shift.", "It isn't known whether the defect can turn negative.", "At a charge of +1, it has 4 S at 2.49 Å, where Cd had 4 S at 2.53 Å. At a charge of 0 the defect has the localised electron. 38% of its orbital is on one In, with 48% in all on four S nearby. The In's 4 bonds to S, of 2.49 Å, lengthen by 0.16 Å.", "At a charge of −1 it or the atoms near it can rearrange, but the best such structure that was found misses being stable by 0.32 eV where it comes nearest: it has 4 S at 2.76 to 2.94 Å, 1 Cd at 3.28 Å and 2 Zn at 3.33 to 3.35 Å, where Cd had 4 S at 2.53 Å, and lies 0.7 Å off the site.", "These energies put the crystal 10 meV per atom above its competing phases of other formulas, which is within the functional's error, so it is taken as level with them, which narrows the chemical potentials' range or fixes them.", "The following capture's numbers are only for information, and aren't settled, since the energy of one of its two charges isn't. At a charge of 0 the defect can capture a hole from the valence-band top, which frees 2.55 eV. The atoms then move, by 3.0 amu^½ Å in mass-weighted distance, and give 0.71 eV to phonons, so the emission peaks at 1.84 eV. Of that relaxation, 0.14 eV is the correction for the cell's size, mostly for the ions' polarisation beyond it. The motion and its forces are only those within the cell. By the forces that set off that motion, the phonons' mean energy is 31 meV, and so the Huang–Rhys factor is 23. That makes the band 0.35 eV wide at half its height in the cold, and 0.48 eV at 300 K. The two states' parabolas cross 1.2 eV up, which is the classical barrier to capture without light. Any error in HSE06's gap passes into these energies.", "At a charge of 0 the electron is loosely trapped. In our tests such ones came out up to 1.1 eV deeper than in HSE06, so that charge's energy and levels aren't settled.", "These numbers aren't settled, and are only for information. With the Fermi level at the valence-band top, the formation energy came out at 0.90 eV at a charge of 0. A localised carrier's energy is from an orbital of the distorted cell without it, and moves with its band edge from r²SCAN to HSE06. Counted from the valence-band top, the runs put the level (+1/0) at 2.55 eV.", "With the Fermi level less than 1.65 eV above the valence-band top its energy is below zero, so it would form until it had pushed the Fermi level back.", "Only the nearest neighbours are listed, so longer bonds may be left out. HSE06 often makes so wide a gap too narrow, by a few tenths of an eV or, in the widest, by over 2 eV, so levels may lie further from one edge or both than is given, and one just inside the true gap may be missed. The edges' error also passes into the formation energies of charged states, and of those with a shallow or localised carrier."]}, "run_times": {"this_property": ["Our DFT code, r²SCAN single point (12 atoms, 36 k-points): 7 s on 4 vCPUs (AMD EPYC 9R45).", "Our DFT code, HSE06 single point (12 atoms, 36 k-points): 59 s on 16 vCPUs (AMD EPYC).", "Our DFT code, r²SCAN single point with band energies (12 atoms, 80 k-points, bands at 4 k-points): 21 s on 4 vCPUs (AMD EPYC).", "Our DFT code, r²SCAN DFPT Γ-point phonons, permittivity and Born charges with their ground state (12 atoms, 4×4×4 k-mesh, further k-points of its own for the field's response): 87 s on 16 vCPUs (AMD EPYC).", "pydefect, finite-size charge corrections, 16 runs: 2 to 3 s each on 4 vCPUs (AMD EPYC), summing to 37 s.", "Its runs, timed or not, include those on the perfect crystal, and any on an element, but not those behind its hull of competing phases."]}}